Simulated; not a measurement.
{"formula": "Pd4Ag3Au", "space_group": "I4/mmm", "property": "Bader charges", "method": {"name": "r²SCAN, with Bader's analysis of the density", "program": "our DFT code", "known_error": "In our tests on over 100 crystals, our DFT code's and VASP's mean charges of an element differed by 0.01 e in the median, and by about 0.3 e at most, in perchlorates, where our DFT code's match a calculation with all the electrons."}, "notes": ["Sites are numbered by element in the order of the structure's list, and are given only where an element's atoms differ by 0.05 e or more.", "A Bader charge is not an oxidation state: in a salt it's usually smaller, and in an alloy it also counts how the atoms share the space.", "Our own script averages the atoms' charges, and gives any maximum of the density on a bond between two like atoms of a non-metal or metalloid to those atoms.", "Electrons between the atoms, as in an electride, count as an atom's unless the density has a maximum there.", "The values leave out spin–orbit coupling."], "values": {"mean_charges_e": {"Pd": -0.08, "Ag": 0.17, "Au": -0.19}, "charges_of_unlike_sites_e": {"Ag1": 0.23, "Ag2": 0.13}, "mean_basin_volumes_Å3": {"Pd": 16.1, "Ag": 15.3, "Au": 17.9}}, "structure": {"cell": {"a": 3.997, "c": 16.066}, "sites": [["Pd", "8g", 0, 0.5, 0.1251], ["Ag", "2a", 0, 0, 0], ["Ag", "4e", 0, 0, 0.25], ["Au", "2b", 0, 0, 0.5]], "relaxed_in": "r²SCAN", "starting_structure": "a calculated one from the Alexandria database"}, "ground_state": {"method": "r²SCAN", "program": "our DFT code", "energy_above_hull_meV_per_atom": 12, "magnetic_order": "none"}, "run_times": {"this_property": ["Our DFT code, r²SCAN single point with Bader charges (8 atoms, 675 k-points): 20 s on 4 vCPUs (AMD EPYC)."]}}